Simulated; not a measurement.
{"formula": "YPtZn2", "space_group": "Cmcm", "property": "electric field gradients and quadrupole couplings", "method": {"name": "r²SCAN", "program": "dft", "known_error": "These runs use's own PAW data, which differ from the ground state's."}, "notes": ["The gradients are for atoms at rest. Vzz is the tensor's principal value of largest size. A coupling is the size of eQVzz/h, for the isotope's tabulated quadrupole moment Q (Stone, IAEA, INDC(NDS)-0833, 2021).", "Spin–orbit coupling is left out, which can move the gradients at and beside Pt. In our tests it moved some heavy elements' by next to nothing, and Bi's in Bi₂Se₃ by over half.", "We haven't compared a gradient at Pt with measurement, so the known error doesn't cover it."], "caution": "Some of these results are doubtful; see the notes after them.", "values": {"sites": {"Y": {"Vzz_1e21_V_per_m2": 6.47, "asymmetry": 0.66}, "Pt": {"Vzz_1e21_V_per_m2": 20.1, "asymmetry": 0.43, "Vzz_axis": "along b (towards a neighbouring Y)"}, "Zn": {"Vzz_1e21_V_per_m2": 2.55, "asymmetry": 0.78, "isotope": "67Zn", "quadrupole_coupling_size_MHz": 7.54, "highest_NQR_line_MHz": 2.07}}}, "structure": {"cell": {"a": 4.341, "b": 9.682, "c": 6.917}, "sites": [["Y", "4c", 0, 0.0822, 0.25], ["Pt", "4c", 0, 0.79, 0.25], ["Zn", "8f", 0, 0.3691, 0.0594]], "relaxed_in": "r²SCAN", "starting_structure": "a calculated one from the Alexandria database"}, "ground_state": {"method": "r²SCAN", "program": "dft", "energy_above_hull_meV_per_atom": 33, "magnetic_order": "none"}, "notes_on_the_results": {"notes": ["By Löwdin's projections in the DFT code, Pt's d orbitals hold 9.23 electrons, and dxy + dx²−y² − (dxz + dyz)/2 − dz² is +0.04, with z along the axis of Vzz. These counts move charge from anions to cations, so they compare only between sites with like neighbours, and to about 0.03 electron. A positive imbalance makes Vzz more positive, but uneven p orbitals, which aren't counted, often outweigh it.", "The gradient at Pt is what is left of large parts that cancel.", "At Y and Zn, a coarser mesh of k-points may change the gradient by up to a quarter, or by 0.04 × 10²¹ V/m² where it is small."]}, "run_times": {"this_property": ["r²SCAN single point with electric field gradients (8 atoms, 2,880 k-points): 50 s on 4 vCPUs (Intel Xeon).", "r²SCAN single point with electric field gradients on a coarser k-mesh as a check (8 atoms, 1,344 k-points): 26 s on 4 vCPUs (Intel Xeon).", "r²SCAN single point (8 atoms, 600 k-points): 29 s on 4 vCPUs (AMD EPYC).", "Together these used 7.0 vCPU-minutes."]}}